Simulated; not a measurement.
{"material": "rutile TiO₂ with 2 Y for Ti and 1 O vacancy in 8 formula units, in the lowest arrangement found, stress-free", "wanted": "its permittivity, soft modes and gap, as a capacitor's dielectric", "series": ["rutile TiO₂ with 2 M for Ti and 1 O vacancy in 8 formula units, in the lowest arrangement found, stress-free: M changes", "rutile TiO₂ with n times 2 Y for Ti and 1 O vacancy, in the lowest arrangement found, stress-free: the share changes", "rutile TiO₂ with 2 Y for Ti in 8 formula units, made neutral, in the lowest arrangement found, stress-free: what makes it neutral changes"], "method": "Plane-wave PAW DFT in VASP 6.6.1 (a patched build, r10 and r13), at 0 K and without spin, in a neutral periodic cell, Ti₆Y₂O₁₅. It has a cutoff of 600 eV, mostly the GW potentials, a correction for Pulay stress, and 16 k-points, moved a quarter of a step off Γ. The learned potential PET-MAD relaxed all 16 distinct arrangements of the added and missing atoms. It then searched for distortions from 190 shaken starts, and PBEsol relaxed its lowest minimum. The arrangements had two searches, of which the second and longer favoured symmetric ones, and replaced the first only if PBEsol put it 3 meV per formula unit lower. As the cell repeats, its added Y atoms form endless sheets of sites under 4.7 Å apart. Each functional relaxed the atoms and the lattice itself, and went on downhill wherever a vibration at Γ was unstable, alone or with a strain, whose stiffness was taken from the learned potential. So only distortions with this cell's period were tried. Force constants are by central differences: along all 66 directions in PBEsol, and along the soft and polar ones (12 in r²SCAN+rVV10 and 12 in the LDA) in the others, with PBEsol's between the rest. Optical permittivities and Born charges are by perturbation theory, which VASP doesn't have for meta-GGAs. So each permittivity that is labelled r²SCAN+rVV10 has that functional's structure and forces, but PBEsol's optical part and Born charges on that structure. For fields of 1 MV/cm, the atoms are relaxed at fixed strain under the field's forces on their zero-field Born charges, with the symmetry that the field leaves. Gaps are on a finer mesh through Γ. A hybrid's is for the r²SCAN+rVV10 structure, as PBEsol's gap there plus the hybrid's change from it on a coarse mesh. The dielectric-dependent hybrid is PBE0 with its share of exact exchange set to 1 over PBEsol's mean optical permittivity there.", "definitions": "Permittivities are relative and at fixed strain, for one domain with classical ions at 0 K, and have no part from moving walls, hopping defects or carriers. a, b and c are the conventional axes of the ideal rutile structure, as this cell deforms them. Where it shears them, values along a, b and c are along the three perpendicular directions that lie nearest to them. A mean is a third of the trace. A numerical range is for every force constant being 0.1 eV/Å² stiffer or softer, and a permittivity is given as over a value where a direction that carries a dipole is too flat to resolve. The permittivity between two fields is the change in electric displacement over the change in field, each applied to the relaxed cell. An axis's soft mode is the lowest transverse vibration that gives at least a tenth of the ions' permittivity along it, or else the one that gives most. Where several give about a tenth, a slight change in the forces can change which that is. A negative frequency is an imaginary one. A polar distortion is one that allows a polarisation which the ions on their ideal sites wouldn't, and may be only a dopant's off-centring. Shifts are from the nearest ideal sites, less the anions' mean shift. Their polarisation has no part from the electrons, and includes that of the atoms that move around a dopant or vacancy, which isn't ferroelectricity. Space groups hold within 0.012 Å, and coordinations are Hoppe's effective ones. A cell's framework is the bonds of the cations on Ti's sites, up to 1.3 times each one's mean length. The cell counts as its phase while it keeps most of the ideal framework's bonds, gains few others, and keeps roughly its shape, so it may be tilted, distorted, or rebuilt around a dopant.", "known_errors": ["Against measurements, where the first method is judged by marks that were set beforehand. In these checks alone, a cell with any polar distortion counts as having a 1/ε of 0, since none of the measured crystals is ferroelectric.", "1/ε of rutile, anatase, SnO₂ and GeO₂ at room temperature, in r²SCAN+rVV10, PBEsol and the LDA: 7 values are off by a mean 27%, 31% and 21%, or with signs −23%, −31% and −19% (mark 20%). That misses.", "1/ε of rutile, titanates and BaZrO₃ under 50 K, in r²SCAN+rVV10, PBEsol and the LDA: 6 values are off by a mean 32%, 49% and 31%, or with signs −27%, −49% and −2.7% (mark 20%). That misses.", "1/ε between undoped oxides or their axes, in r²SCAN+rVV10, PBEsol and the LDA: 20 changes are off by 23%, 24% and 26% of their mean size (mark 50%); the sign is right in 20, 20 and 20 of 20 (mark 80%). That passes. Scored again afterwards, with each polar cell's own permittivity: 20 changes are off by 24%, 26% and 26% of their mean size; the sign is right in 20, 19 and 20 of 20.", "1/ε with doping or alloying, in rutile, perovskites and MgO, where Al in rutile has only a sign, in r²SCAN+rVV10, PBEsol and the LDA: 7 changes are off by 132%, 122% and 136% of their mean size (mark 50%); the sign is right in 8, 5 and 7 of 10 (mark 80%). That misses. Scored again afterwards, with each polar cell's own permittivity: 7 changes are off by 62%, 72% and 63% of their mean size; the sign is right in 8, 6 and 7 of 10.", "SrTiO₃'s permittivity between ±1 MV/cm at room temperature, from a fit that is probably extrapolated, and which of two directions in rutile a field lowers more, in r²SCAN+rVV10, PBEsol and the LDA: 1 value is off by 39%, 54% and 17%, or with signs 39%, 54% and 17% (mark 30%); the sign is right in 1, 1 and 1 of 1 (mark 100%). That misses.", "Undoped oxides' soft modes at room temperature, in r²SCAN+rVV10, PBEsol and the LDA: 11 values are off by a mean 17%, 27% and 15%, or with signs −14%, −27% and −9% (mark 15%). That misses.", "Undoped oxides' lattice constants at room temperature, in r²SCAN+rVV10, PBEsol and the LDA: 12 values are off by a mean 0.2%, 0.3% and 1.2%, or with signs −0.2%, −0.3% and −1.2% (mark 0.5%). That passes.", "Undoped oxides' optical permittivity, which for the first method is PBEsol's on its structure, in r²SCAN+rVV10, PBEsol and the LDA: 7 values are off by a mean 15%, 16% and 15%, or with signs 15%, 16% and 15% (mark 10%). That misses.", "Undoped oxides' gaps, mostly optical ones, in HSE06, the dielectric-dependent hybrid, r²SCAN+rVV10, PBEsol and the LDA: 18 values are off by a mean 8%, 6%, 29%, 42% and 40%, or with signs −2.6%, 3.0%, −29%, −42% and −40% (mark 10%); 11 changes are off by 38%, 20%, 38%, 48% and 43% of their mean size (mark 50%); the sign is right in 10, 11, 10, 9 and 10 of 11 (mark 80%). That passes.", "Undoped rutile TiO₂ is much too soft here. Its permittivity in r²SCAN+rVV10 is about 270 along a and 440 along c, against a measured 90 and 167 at room temperature, and 115 and 251 at 4 K (Samara and Peercy). So it probably turns polar too readily with strain or dopants. In PBEsol even the stress-free crystal distorts, by its vibration at (½, ½, ¼), which the real one doesn't.", "A ferroelectric cell's permittivity is that of one frozen domain. So a dopant or strain that makes it more polar can lower it here, and yet raise it at room temperature, by bringing the Curie point nearer. No such permittivity has a check against measurements.", "A finer k-mesh moved a soft mode's force constant by up to 0.1 eV/Å² in rutile, anatase and SrTiO₃, which is about 3% of a permittivity of 100, and 30% of one of 1,000. Equivalent axes can differ by as much. Four cases were repeated whole on finer meshes, which moved their gaps by under 1%.", "In the first 63 repeats in Quantum ESPRESSO, with other potentials, PBEsol's 1/ε differed by a median 3%. Soft crystals differed more: KTaO₃'s permittivity was about 330 here and 2,500 there, and BaO's 109 and 75.", "A doped cell is one arrangement, and not an average over them. So the arrangement, and the cell's shape, can decide the sign of a change, and of a trend with the share.", "The learned potential slightly favours polar forms. Of the first 135 cells that were searched again from another seed, two ended lower, by 1 and 4 meV per formula unit. "], "static_permittivity_along_a_b_c": {"r²SCAN+rVV10": [29.3, 29.3, 44.5], "PBEsol": [30.3, 30.3, 45.4], "LDA": [28.9, 28.9, 39.6]}, "mean_static_permittivity": {"r²SCAN+rVV10": 34.4, "PBEsol": 35.3, "LDA": 32.5}, "principal_static_permittivities": {"r²SCAN+rVV10": [13.6, 44.5, 45.1], "PBEsol": [14.1, 45.4, 46.4], "LDA": [13.9, 39.6, 43.8]}, "optical_permittivity_along_a_b_c": {"PBEsol on the r²SCAN+rVV10 structure": [5.34, 5.34, 5.9], "PBEsol": [5.31, 5.31, 5.9], "LDA": [5.41, 5.41, 6.0]}, "along c (the most polarisable axis in PBEsol)": {"static_permittivity's_numerical_range": {"r²SCAN+rVV10": [43.3, 45.8], "PBEsol": [44.1, 46.9], "LDA": [38.8, 40.6]}, "permittivity_between_fields_of_±1_MV_per_cm": {"r²SCAN+rVV10": 44.4, "PBEsol": 45.4, "LDA": 39.5}, "polarisation_gained_in_each_field_uC_per_cm2": {"r²SCAN+rVV10": [3.84, 3.84], "PBEsol": [3.93, 3.93], "LDA": [3.41, 3.41]}, "energy_stored_in_each_field_J_per_cm3": {"r²SCAN+rVV10": [1.92, 1.92], "PBEsol": [1.96, 1.96], "LDA": [1.7, 1.7]}}, "soft_mode_along_a_b_c_per_cm": {"r²SCAN+rVV10": [251, 251, 123], "PBEsol": [244, 244, 120], "LDA": [251, 251, 131]}, "its_share_of_the_ions'_permittivity": {"r²SCAN+rVV10": [0.29, 0.29, 0.27], "PBEsol": [0.32, 0.32, 0.27], "LDA": [0.3, 0.3, 0.21]}, "the_cell's_lowest_and_highest_optical_vibration_per_cm": {"PBEsol": [48, 809]}, "gap_eV": {"r²SCAN+rVV10": 2.96, "PBEsol": 2.57, "LDA": 2.54, "HSE06": 4.18, "dielectric-dependent hybrid": 4.26}, "dielectric-dependent_hybrid's_share_of_exact_exchange": 0.181, "space_group": {"r²SCAN+rVV10": "Imm2, whose arrangement is itself polar", "PBEsol": "Imm2, whose arrangement is itself polar", "LDA": "Imm2, whose arrangement is itself polar"}, "a_b_c_A": {"r²SCAN+rVV10": [4.746, 4.746, 3.143], "PBEsol": [4.757, 4.757, 3.126], "LDA": [4.704, 4.704, 3.105]}, "angles_deg": {"r²SCAN+rVV10": [90.0, 90.0, 83.9], "PBEsol": [90.0, 90.0, 83.7], "LDA": [90.0, 90.0, 84.1]}, "volume_per_formula_unit_A3": {"r²SCAN+rVV10": 35.2, "PBEsol": 35.16, "LDA": 34.18}, "mean_polar_shift_of_Ti_along_a_b_c_A": {"r²SCAN+rVV10": [0.082, 0.082, 0.0], "PBEsol": [0.083, 0.083, 0.0], "LDA": [0.076, 0.076, 0.0]}, "polarisation_of_the_ions'_shifts_by_formal_charges_uC_per_cm2": {"r²SCAN+rVV10": 10.5, "PBEsol": 10.3, "LDA": 9.7}, "what_explains_them_in_r²SCAN+rVV10": {"by_element": {"Ti": {"mean_bond_A": 1.905, "shortest_bond_A": 1.763, "coordination": 4.9, "largest_shift_A": 0.45, "mean_PBEsol_born_charge_along_a_b_c_e": [5.16, 5.16, 5.91]}, "Y": {"mean_bond_A": 2.239, "shortest_bond_A": 2.201, "coordination": 5.9, "largest_shift_A": 0.16, "mean_PBEsol_born_charge_along_a_b_c_e": [4.06, 4.06, 4.74]}, "O": {"largest_shift_A": 0.26, "mean_PBEsol_born_charge_along_a_b_c_e": [-2.6, -2.6, -2.99]}}, "framework's_bonds": {"ideal": 45, "lost": 1, "new": 0}, "cations_on_the_sites_beside_each_anion_vacancy": ["Ti Ti Ti"], "valence_edge": {"over_the_mean_potential_at_the_oxygen_cores_eV": 122.43, "elements'_shares": {"O": 0.99}}, "conduction_edge": {"over_the_mean_potential_at_the_oxygen_cores_eV": 125.39, "elements'_shares": {"Ti": 0.93, "O": 0.06}}}, "changes": {"from": "rutile TiO₂, stress-free", "1000 over the mean static permittivity": {"r²SCAN+rVV10": 26.0, "PBEsol": 26.2, "LDA": 26.7, "methods_agree_on_the_sign": "yes"}, "the permittivity between fields of ±1 MV/cm along the most polarisable axis": {"r²SCAN+rVV10": -259.6, "PBEsol": -369.6, "LDA": -232.5, "methods_agree_on_the_sign": "yes"}, "the gap, in eV": {"r²SCAN+rVV10": 0.75, "PBEsol": 0.7, "LDA": 0.7, "HSE06": 0.78, "dielectric-dependent hybrid": 1.26, "methods_agree_on_the_sign": "yes"}}, "r²SCAN+rVV10_structure": {"cell_A": [[4.993, 4.993, 0.0], [4.487, -4.486, 0.0], [-4.74, -0.253, -6.285]], "fractional_positions": {"Ti": "0.3597 0.8927 0.7855; 0.0742 0.6073 0.2145; 0.8816 0.3658 0.7315; 0.3065 0.2500 0.5000; 0.6500 0.1342 0.2685; 0.8120 0.7500 0.5000", "Y": "0.9757 0.0001 0.0003; 0.4755 0.4999 0.9997", "O": "0.3734 0.1452 0.7177; 0.3734 0.5725 0.7177; 0.0691 0.7500 0.5000; 0.1557 0.3548 0.2823; 0.1557 0.9275 0.2823; 0.1530 0.4936 0.9873; 0.8504 0.0574 0.7148; 0.8504 0.6575 0.7148; 0.5600 0.2500 0.5000; 0.9310 0.2500 0.5000; 0.6356 0.4426 0.2852; 0.3049 0.9996 0.9992; 0.6657 0.0064 0.0127; 0.6356 0.8425 0.2852; 0.8056 0.5004 0.0008"}}, "run_times": ["a search with the learned potential PET-MAD, 4 runs (23 atoms): 112 to 201 s each on 16 vCPUs (AMD EPYC).", "a search with the learned potential PET-MAD, 4 runs (23 atoms): 186 to 207 s each on 32 vCPUs (AMD EPYC, Intel Xeon).", "PBEsol relaxation in VASP, 13 runs (23 atoms): 74 to 600 s each on 16 vCPUs (AMD EPYC, Intel Xeon).", "PBEsol forces on displaced atoms in VASP, 9 runs (23 atoms): 904 to 2,025 s each on 16 vCPUs (AMD EPYC, Intel Xeon).", "r²SCAN+rVV10 relaxation in VASP, 4 runs (23 atoms): 330 to 1,190 s each on 16 vCPUs (AMD EPYC).", "PBEsol permittivity and Born charges by perturbation theory in VASP, 3 runs (23 atoms): 691 to 1,558 s each on 16 vCPUs (AMD EPYC, Intel Xeon).", "r²SCAN+rVV10 forces on displaced atoms in VASP, 13 runs (23 atoms): 456 to 1,193 s each on 16 vCPUs (AMD EPYC, Intel Xeon).", "LDA relaxation in VASP, 4 runs (23 atoms): 47 to 364 s each on 16 vCPUs (AMD EPYC, Intel Xeon).", "LDA forces on displaced atoms in VASP, 9 runs (23 atoms): 90 to 915 s each on 16 vCPUs (AMD EPYC, Intel Xeon).", "r²SCAN+rVV10 relaxation under constant forces in VASP (23 atoms): 1,496 s on 16 vCPUs (AMD EPYC).", "r²SCAN+rVV10 levels on a fine mesh in VASP (23 atoms): 543 s on 16 vCPUs (AMD EPYC).", "PBEsol relaxation under constant forces in VASP (23 atoms): 295 s on 16 vCPUs (AMD EPYC).", "PBEsol levels on a fine mesh in VASP, 5 runs (23 atoms): 253 to 471 s each on 16 vCPUs (AMD EPYC).", "LDA permittivity and Born charges by perturbation theory in VASP (23 atoms): 1,254 s on 16 vCPUs (Intel Xeon).", "LDA relaxation under constant forces in VASP (23 atoms): 281 s on 16 vCPUs (AMD EPYC).", "LDA levels on a fine mesh in VASP (23 atoms): 243 s on 16 vCPUs (AMD EPYC).", "HSE06 single point in VASP, 4 runs (23 atoms): 504 to 970 s each on 32 vCPUs (AMD EPYC).", "dielectric-dependent hybrid single point in VASP (23 atoms): 610 s on 32 vCPUs (Intel Xeon).", "a relaxation with the learned potential PET-MAD, 2 runs (23 atoms): 38 to 43 s each on 8 vCPUs (Intel Xeon)."]}